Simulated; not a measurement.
{"formula": "Ce3MnGaS7", "space_group": "P6_3", "property": "magnetic ordering temperature, exchange couplings and magnons", "method": {"name": "r²SCAN linear response, with a classical Monte Carlo", "program": "The DFT code and UppASD 6.0.2", "known_error": "On insulators it came within a fifth of the measured ordering temperature for 10 of 16 in our first test, but within a quarter for only 3 of 11 in a second, where it gave 0.5 to 5 times the measured one."}, "notes": ["These values belong to the calculated collinear order, which may well not be the real one, and another order would have others.", "The spins are turned slightly, with all the electrons free to relax, and the energy is mapped on E = −Σ J e·e over pairs of unit vectors, so a positive J favours parallel spins.", "The response is on a k-mesh of 96 points, with 252 empty bands and a smearing of 0.05 eV.", "The Curie–Weiss temperature is much rougher than an ordering temperature, and can have the wrong sign where couplings compete.", "For Cr, Mn, Fe and Ni, r²SCAN's couplings are about 1.1 to 1.7 times too strong (judging by Alaei et al., arXiv:2504.15764). Classical spins order too low, which partly hides that in the temperature.", "The remaining notes are on the crystal's structure and ground state.", "r²SCAN leaves the 4f electron of trivalent Ce at the Fermi level, which can make an insulator a metal. A partly filled 4f shell has several states in r²SCAN, and a calculation can end in one that is up to 0.1 eV per atom above the lowest.", "r²SCAN can choose the wrong magnetic order, or give one to a crystal that really has none."], "caution": "Some of these results are doubtful; see the notes after them.", "structure": {"cell": {"a": 10.128, "c": 6.079}, "sites": [["Ce", "6c", 0.1438, 0.3755, 0], ["Mn", "2a", 0, 0, 0.2903], ["Ga", "2b", "1/3", "2/3", 0.4186], ["S", "2b", "1/3", "2/3", 0.7872], ["S", "6c", 0.0923, 0.2356, 0.5495], ["S", "6c", 0.0974, 0.5788, 0.2696]], "relaxed_in": "r²SCAN", "starting_structure": "a calculated one from the Open Quantum Materials Database"}, "values": {"neel_temperature_K": null}, "ground_state": {"method": "r²SCAN", "program": "dft", "energy_above_hull_meV_per_atom": 0, "magnetic_order": "antiferromagnetic", "kind_of_order_is_decided_in_this_method": false}, "notes_on_the_results": {"notes": ["Because of the f moments of Ce, none of the figures below is given as a value.", "In this calculation it is an insulator. Its spins are Ce 1.00 and Mn 4.83 μB, with what they induce around them. Spin–orbit coupling is left out, and the functional describes the f moments of Ce badly, so what follows may be far from the truth.", "The chief couplings in meV, each with the first atom's number of such neighbours and how their spins lie: Mn–Mn −51.3 (2 at 3.04 Å, opposed); Ce–Mn −4.4 (1 at 3.56 Å, opposed), +1.0 (1 at 3.76 Å, parallel), +1.0 (1 at 5.45 Å, parallel), +0.42 (1 at 5.84 Å, opposed); Ce–Ce +0.12 (2 at 4.50 Å, opposed), +0.08 (4 at 4.50 Å, half opposed).", "All of one atom's couplings add up to: Ce +5.39, Mn +119 meV. In such a sum each counts as positive where it favours this order. The model fades them out between 7 and 14 Å, and each sum is of the faded ones, though the chief couplings are given whole. In the model, parallel spins lie 31 meV per spin above this order, with the structure held.", "Cooled in UppASD, the model ends in a spiral or canted state, 0.14 meV per spin below this order. That gain is 0.8% of the cooled state's energy. In that state the Ce–Mn pairs at 8.63 Å that are opposed in this order have a mean cosine of +0.52, and the Ce–Mn pairs at 9.13 Å that are opposed in this order have a mean cosine of +0.48.", "In a classical Monte Carlo (UppASD) the cooled state orders at 26 K, against 397 K in mean field. That state isn't the collinear order that was calculated. Its couplings of over a twentieth of the strongest join the spins only into chains. The Monte Carlo's figure then rests on what little holds the order together, and on the shape of the sample that was simulated, so it isn't given as a value. Whether and where the real crystal orders would also depend on quantum fluctuations and on the anisotropy, which is left out. The Curie–Weiss temperature is −364 K.", "With the same couplings, quantum spins that all had one S would have mean-field and Curie–Weiss temperatures (S + 1)/S times as large as these classical ones. But the model's moments differ in size, and if the real spins do too, no such factor holds.", "The remaining notes are on the crystal's structure and ground state.", "The magnetic order is undecided, since the lowest states are too close to rank with confidence.", "Beside the open 4f shell of trivalent Ce, the gap in r²SCAN usually opens at the 4f levels, and one of this size was typically a third of HSE06's in our tests."]}, "run_times": {"this_property": ["r²SCAN single point (24 atoms, 45 k-points, spin-polarised, light settings): 2.4 min on 16 vCPUs (AMD EPYC).", "r²SCAN single point with exchange couplings (24 atoms, 96 k-points, spin-polarised): 18 min on 32 vCPUs (AMD EPYC).", "UppASD, classical Heisenberg Monte Carlo temperature scan with the model's ground state (8 spins and 692 couplings per cell, supercells of some thousands of spins): 94 s on 16 vCPUs (AMD EPYC).", "Together these used 11 vCPU-hours."]}}